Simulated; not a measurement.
{"formula": "Hf2V3Mo", "space_group": "R-3m", "property": "plasma frequency and Fermi velocity", "method": {"name": "r²SCAN", "program": "The DFT code and BoltzTraP2 26.3.1", "known_error": "In our tests on 28 metals, its plasma frequencies missed the measured ones by 13% in the median and were mostly too high, most of all in the magnets Fe and FeSn, at 1.7 and 2.6 times the measured."}, "notes": ["BoltzTraP2 interpolated the bands from 1458 irreducible k-points. The sums over the Fermi surface are at 300 K, without spin–orbit coupling. The plasma frequency is Drude's, unscreened. All electrons are taken to have one mean free path λ, which isn't calculated. Correlations that make electrons heavier are left out.", "These are the figures of the magnetic order that is given, and can change much with that order."], "caution": "The crystal's structure or ground state is in some doubt; see the notes after the results.", "structure": {"cell": {"a": 5.308, "c": 12.231}, "sites": [["Hf", "6c", 0, 0, 0.3743], ["V", "9d", 0.5, 0, 0.5], ["Mo", "3a", 0, 0, 0]], "relaxed_in": "r²SCAN", "starting_structure": "a calculated one from the Alexandria database"}, "values": {"plasma_frequency_eV": 3.41, "rms_fermi_velocity_1e5_m_per_s": 2.41, "resistivity_times_mean_free_path_1e-16_ohm_m2": 10.8, "lowest_plasma_frequency_eV": 3.22, "highest_plasma_frequency_eV": 3.75, "resistivity_times_mean_free_path_along_best_axis_1e-16_ohm_m2": 8.63, "resistivity_times_mean_free_path_along_worst_axis_1e-16_ohm_m2": 12.4, "spin_polarisation_of_current_percent": 2}, "ground_state": {"method": "r²SCAN", "program": "dft", "energy_above_hull_meV_per_atom": 0, "magnetic_order": "ferrimagnetic", "kind_of_order_is_decided_in_this_method": false}, "notes_on_the_results": {"notes": ["The plasma frequency is 3.22 eV in the ab plane and 3.75 along c, with a root mean square of 3.41.", "The resistivity times λ is 12.4 × 10⁻¹⁶ Ω m² in the ab plane and 8.63 along c, with a harmonic mean of 10.8.", "The mean plasma frequency is 2.44 eV for the majority spin and 2.38 eV for the minority spin, which add in squares. In these sums the two spins have 0.64 and 0.63 states per eV and atom, with root-mean-square velocities of 2.43 and 2.40 × 10⁵ m/s. With one relaxation time, the current's spin polarisation is 2%, in favour of the majority spin.", "The remaining notes are on the crystal's structure and ground state.", "The magnetic order is undecided, since the lowest states are too close to rank with confidence. DFT often gives a metal weak moments that the real one lacks, so this one's may not be real."]}, "run_times": {"this_property": ["r²SCAN single point with band energies, 6 runs (6 atoms, 1,024 k-points, spin-polarised): from 24 s (bands at 320 k-points) to 39 s (bands at 595 k-points) on 16 vCPUs (AMD EPYC), summing to 3.3 min.", "BoltzTraP2, band interpolation and Boltzmann transport, 3 runs (6 atoms): from 11 s (14 bands, 205 irreducible k-points) to 20 s (15 bands, 1,458 irreducible k-points) on 4 vCPUs (AMD EPYC), summing to 45 s.", "Together these used 56 vCPU-minutes."]}}